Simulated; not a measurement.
{"formula": "ScAg4Zn5", "space_group": "P4/mmm", "property": "electric field gradients and quadrupole couplings", "method": {"name": "r²SCAN", "program": "dft", "known_error": "In our tests on 74 crystals, none a known magnet or with a U, 83 quadrupole couplings lay typically 10% from the measured ones, but small ones can be far off, and in four salts with nearly degenerate d orbitals Fe's Mössbauer splittings were mostly 1.6 to 3 times too large."}, "notes": ["The gradients are those of the magnetic state, whose order, uneven filling of the orbitals or slight distortion can give a site a gradient or an asymmetry that the structure's symmetry forbids."], "caution": "Some of these results are doubtful; see the notes after them.", "structure": {"cell": {"a": 3.143, "c": 16.274}, "sites": [["Sc", "1a", 0, 0, 0], ["Ag", "2g", 0, 0, 0.2104], ["Ag", "2g", 0, 0, 0.4035], ["Zn", "1d", 0.5, 0.5, 0.5], ["Zn", "2h", 0.5, 0.5, 0.1148], ["Zn", "2h", 0.5, 0.5, 0.3065]], "relaxed_in": "r²SCAN", "starting_structure": "a calculated one from the Alexandria database"}, "values": {"sites": null}, "ground_state": {"method": "r²SCAN", "program": "dft", "energy_above_hull_meV_per_atom": 64, "magnetic_order": "antiferromagnetic", "kind_of_order_is_decided_in_this_method": false}, "notes_on_the_results": {"notes": ["The gradients are for atoms at rest. Vzz is the tensor's principal value of largest size, in 10²¹ V/m², and η its asymmetry. C_Q is the size of eQVzz/h, for ⁴⁵Sc, which has spin 7/2 and Q = −220 mb (Stone, IAEA, INDC(NDS)-0833, 2021). A site's number counts its element's sites in the structure's order. None is given as a value, since a gradient at Sc didn't settle.", "The gradient at Sc didn't settle, since its Vzz of about −0.23 changes by 0.11 on a coarser mesh of k-points.", "Vzz at other sites: Ag1 −0.12, Ag2 +0.12, Zn1 −0.06, Zn2 −1.36, Zn3 −0.17. Vzz at Ag and Zn1 is unsure, since it changes much with the k-points.", "At another element's site that isn't called unsure, a coarser mesh of k-points may change the gradient by up to a quarter, or by 0.04 × 10²¹ V/m² where it is small.", "The remaining notes are on the crystal's structure and ground state.", "The magnetic order is undecided, since the lowest states are too close to rank with confidence. DFT often gives a metal weak moments that the real one lacks, so this one's may not be real."]}, "run_times": {"this_property": ["r²SCAN single point with electric field gradients, 2 runs (20 atoms, spin-polarised): 38 s (256 k-points) and 72 s (578 k-points) on 16 vCPUs (AMD EPYC)."]}}